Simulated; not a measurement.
{"film": "amorphous In–Ga–Zn oxide (In:Ga:Zn = 10:1:1)", "defect": "one N in place of an O", "series": "N atoms in place of O in amorphous In–Ga–Zn oxide (In:Ga:Zn = 10:1:1), from site to site", "method": "Plane-wave PAW DFT in our DFT code, at the one k-point (¼, ¼, ¼) and at the film's own fixed lattice. r²SCAN found the structures, with the middle of a smooth cutoff at 330 eV in the searches and then at 540 eV. HSE06, DD-PBE0 and HISS are single points at those structures, at 510 eV. DD-PBE0 has 1/ε∞ = 0.25 of exact exchange, by the film's calculated ε∞, and HISS is a double range-separated hybrid. An even number of electrons was relaxed without spin, and then tested for a lower magnetic state in r²SCAN, but not in the hybrids. \"HSE06, relaxed\" is no single point, but has each structure converged again in HSE06. At each charge DFT relaxed starting structures about the site. Where a first round of those gave a form of the wanted sort, with an even number of electrons, a learned potential proposed more. The lowest form of that sort was taken, which needn't be the lowest in the cell. Where hops were searched, it then settled, step by step, into any lower minimum that it reaches with its charge kept, either over less than 0.2 eV or, if that minimum is no hop away, by a way no higher than its lowest hop. The film wasn't annealed about it. At −1 it's the ion N³⁻ at the chosen O's site, or within 2.5 Å of it. At 0 that N has one hole, and at +1 it's bonded to a neighbouring O, wherever the two then lie. A lone N with two holes, or one that is bonded to several O, wasn't searched. A single hole counts as trapped if two atoms have at least 0.45 of its spin in r²SCAN, by Hirshfeld's moments. r²SCAN tends to spread a hole, and to distort the film too little about it. It may find none where a hybrid would, and the hybrids' single points may bind one too weakly. That, or a missed form, would make the correlation energy U too low. A formation energy has the Fermi level at the same method's conduction edge, counts N from ½N₂ and O from ½O₂ at rest, and has Kumagai and Oba's correction for a charge's images. A level (q/q′) is the Fermi level at which those charges' lowest forms tie. Unless they say otherwise, levels are counted from the same method's conduction edge in the perfect cell, with its atoms at rest, so a positive one is in the band. The valence edge is that cell's highest filled level, and a level under it means that the holes would rather be in the band. Two charges' forms may lie at different places, and what is calculated from both then includes the energy of that move. The edges are from a 2×2×2 mesh through Γ. Electrons that spread over more than a quarter of the atoms are the band's, and give no value. Atoms' charges and spins, lengths and harmonic wavenumbers are r²SCAN's, the last with all but the defect's own atoms held. A free energy adds the ideal gases, those atoms' modes and an O₂'s spin states, less the chosen O's three modes for each O of the film that those atoms include or replace, and no other change in the film's vibrations or edges. To see whether the glass itself had relaxed, each of r²SCAN's forms was undone and relaxed, which can miss a gain. A form one hop away wasn't, and may include one. It's the end of a hop that was recorded, and others may end lower. In, Ga and Zn count as bonded to O, F or N within 2.65, 2.35 and 2.5 Å, and to Cl within 0.35 more. Two anions are bonded within 2.1 Å, or 2.3 with Cl. A metal's count of O leaves out an added O₂. Its bond to O is broken or made if it passes that length by 0.15 Å on both sides. Coordinates are in Å from the middle of the defect's anions, or from the O that has most of a lone hole, as are a form's distances to the chosen site and to other forms. The film's change leaves out any atom that is added or taken out, with its bonds.", "film's_making": "The film is modelled by 7 cubic, periodic and stoichiometric cells of 177 atoms, with no surface and no hydrogen of their own. A learned potential cooled each from a melt, at 30 K/ps from 1,900 to 700 K, at no pressure. Most compositions were cooled more slowly, but those like this one then tend to crystallise. 1 more of this film's cells was dropped for beginning to crystallise. r²SCAN relaxed the cells to zero pressure, though a cube keeps a shear stress of about 1 GPa, and aged them: it put a vacancy (neutral, and +2) or a proton at each O, or a hydride beside each metal atom, relaxed, undid that and relaxed again, and kept any form that was over 0.04 eV lower with no O–O or metal–metal bond. A wider search can still find lower ones. A sputtered or ALD film isn't made so, and its structure may differ.", "known_errors": "At 30 sites of ten such defects in three compositions, r²SCAN's search was repeated with up to twice the starts and other random shakes. Of their 55 forms, 51 kept their energy within 0.05 eV. The other four differed by 0.3 to 0.5 eV (20 to 35% of r²SCAN's mean gap), two each way, so a search can miss a lower form. In cells four times as large, relaxed again in r²SCAN at the lower cutoff and with no new search, 55 formation energies moved by 0.13 eV, and 39 levels by 0.12 (root mean squares; both about 9% of that gap). Those of charged added O, of two holes and of two trapped electrons moved by up to 0.5. At the same structures, 16 r²SCAN levels differed in VASP by 0.04 eV, and 47 formation energies by 0.08 (root mean squares; 3 and 6% of that gap). From each method's conduction edge, 27 two-electron levels of added O, and of N, F or Cl in an O's place, lay on average 0.60 eV higher in r²SCAN than in the RPA with G₀W₀'s edge, and 0.42 higher in HSE06 (20 and 14% of G₀W₀'s gap). DD-PBE0's and HISS's differed from the RPA's by 2 and 4% of it (root mean squares).", "lab_check": "No energy or level of this defect in an amorphous film was compared with a measurement, so those and their trends with composition are unchecked. In crystals, the enthalpies of making Zn₃N₂, GaN and InN from their metals' oxides and N₂, with O₂ given off, were compared with measured ones, at 298 K and with r²SCAN's harmonic modes. HSE06's were 8% too low (0.39 eV for each N; a root mean square), which misses our bar of 0.2 eV, DD-PBE0's 8%, r²SCAN's 6% and HISS's 3%. HSE06's changes between metals were off by 22% of the measured changes, within our bar of 50%. In crystalline ZnO, the (0/−1) level's depth under the conduction edge was compared with a measured optical threshold. HSE06's was 45% too shallow (0.95 eV), which misses our bar of 0.3 eV, r²SCAN's 72%, DD-PBE0's 30% and HISS's 27%, though a threshold can overstate a level's depth. There HSE06 puts most of the neutral form's hole on N, as is observed. The level's change between oxides is unchecked. HSE06's gap of amorphous InGaZnO₄ is 21% under measured ones, and DD-PBE0's and HISS's are 8 to 9% over.", "cell": {"atoms": "In60 Ga6 Zn6 O105", "side_Å": 13.34, "film's_density_g/cm³": 6.57}, "site": "cell 1, site 141 (In4), an O that was chosen at random, apart from its cell's others", "that_O_in_the_perfect_film": {"its_metals_(and_how_many_O_each_has)": "In at 2.15 Å (5 O), In at 2.15 Å (5 O), In at 2.21 Å (6 O), In at 2.21 Å (6 O)", "Bader_charge_e": -1.3, "electron's_potential_energy_over_the_mean_at_O_eV": -0.6, "atoms_within_3.5_Å_of_it_xyz": "O 0.00 0.00 0.00; In -0.10 -1.76 -1.23; In 1.39 1.31 -1.00; In -1.67 0.99 1.05; In 0.95 -0.94 1.76; O 1.47 -2.33 0.06; O -0.63 0.24 2.81; O -0.26 2.22 -1.93; O -2.80 0.99 -0.81; O -0.77 2.93 0.81; O -1.75 -0.92 -2.50; O 2.73 -0.10 -1.70; O -2.86 -0.88 1.26; O 2.93 -0.38 1.38; In -3.08 -1.23 -0.84; O -1.72 -2.95 -0.63; O -0.31 -2.61 2.28"}, "cell's_gap_eV": {"r²SCAN": 1.03, "HSE06": 2.08, "DD-PBE0": 2.76, "HISS": 2.98, "HSE06, relaxed": 2.15}, "calculated_static_permittivity_in_the_correction": 14.6, "charges": [{"charge": "+1", "starting_structures": "33", "it_is": "N bonded to an O", "bonds": ["O–N at 1.533 Å"], "its_anions": [{"atom": "O", "its_metals_(and_how_many_O_each_has)": "In at 2.14 Å (6 O), In at 2.42 Å (5 O), In at 2.54 Å (6 O), In at 2.65 Å (5 O)", "Bader_charge_e": -0.9}, {"atom": "N", "its_metals_(and_how_many_O_each_has)": "In at 2.11 Å (5 O), In at 2.23 Å (4 O), In at 2.32 Å (5 O)", "Bader_charge_e": -0.88}], "from_the_chosen_site_Å": 1.69, "film's_change": {"furthest_move": "O by 0.79 Å", "move_over_0.5_Å": "3 O and 1 In", "bonds_broken": "2 In–O", "bonds_made": "2 In–O"}, "atoms_within_3.5_Å_xyz": "O -0.17 0.56 -0.50; N 0.17 -0.56 0.50; In 2.21 -0.03 0.51; In -1.85 -0.05 -1.69; In -1.44 -0.17 2.13; In 0.10 -2.68 -0.18; O -2.72 -0.27 0.35; O -0.55 1.81 2.04; In -0.42 2.85 0.23; O -1.66 -2.18 -1.41; In 1.03 1.58 -2.49; O 2.69 1.36 -1.14; O 1.54 -0.46 -2.82", "its_own_atoms'_wavenumbers_cm⁻¹": [732, 593, 487, 419, 311, 274], "formation_energy_eV": {"r²SCAN": 5.85, "HSE06": 5.91, "DD-PBE0": 6.23, "HISS": 6.63, "HSE06, relaxed": 5.93}, "of_which_the_images'_correction_in_r²SCAN_eV": 0.07, "to_add_for_a_free_energy_eV": {"against": "1 bar of N₂ and 0.2 bar of O₂"}}, {"charge": "0", "starting_structures": "8, of which 1 shared their charge with a band, or had no bond to hold it", "its_anions": [{"atom": "N", "its_metals_(and_how_many_O_each_has)": "In at 2.14 Å (4 O), In at 2.15 Å (4 O), In at 2.25 Å (5 O), In at 2.28 Å (5 O)", "Bader_charge_e": -1.24, "spin": 0.61}], "atoms_with_at_least_0.1_of_the_hole's_spin": [{"atom": "N", "its_metals_(and_how_many_O_each_has)": "In at 2.14 Å (4 O), In at 2.15 Å (4 O), In at 2.25 Å (5 O), In at 2.28 Å (5 O)", "Bader_charge_e": -1.24, "spin": 0.61, "is_the_defect's_own_atom": true}], "from_the_chosen_site_Å": 0.07, "film's_change": {"furthest_move": "O by 0.22 Å"}, "atoms_within_3.5_Å_xyz": "N 0.00 0.00 0.00; In -0.15 -1.77 -1.19; In 1.44 1.29 -0.95; In -1.68 0.97 1.14; In 0.92 -0.92 1.87; O 1.45 -2.30 0.14; O -0.26 2.21 -1.85; O -0.65 0.23 2.92; O -2.80 0.97 -0.73; O -0.79 2.93 0.90; O -1.82 -0.95 -2.45; O 2.90 -0.38 1.47; O -2.88 -0.90 1.34; O 2.92 -0.03 -1.58; In -3.09 -1.24 -0.76", "formation_energy_eV": {"r²SCAN": 4.86, "HSE06": 4.97, "DD-PBE0": 4.98, "HISS": 5.14, "HSE06, relaxed": 4.96}}, {"charge": "−1", "starting_structures": "21", "it_is": "a nitride ion", "its_anions": [{"atom": "N", "its_metals_(and_how_many_O_each_has)": "In at 2.11 Å (4 O), In at 2.11 Å (4 O), In at 2.14 Å (5 O), In at 2.14 Å (5 O)", "Bader_charge_e": -1.54}], "from_the_chosen_site_Å": 0.02, "film's_change": {"furthest_move": "O by 0.19 Å"}, "atoms_within_3.5_Å_xyz": "N 0.00 0.00 0.00; In -0.10 -1.71 -1.22; In 1.36 1.27 -1.01; In -1.63 0.97 1.00; In 0.94 -0.91 1.70; O 1.52 -2.40 0.00; O -0.69 0.27 2.88; O -0.28 2.25 -1.98; O -2.86 0.97 -0.84; O -0.79 2.97 0.78; O -2.87 -0.91 1.25; O -1.81 -0.94 -2.55; O 2.98 -0.44 1.39; O 2.89 -0.02 -1.67; In -3.06 -1.25 -0.84; O -0.30 -2.61 2.26; O -1.71 -2.98 -0.66", "its_own_atoms'_wavenumbers_cm⁻¹": [628, 582, 499], "highest_filled_Kohn–Sham_level,_where_it's_over_the_valence_edge_and_lies_at_the_defect,_from_the_conduction_edge_eV": {"r²SCAN": -0.75, "HSE06": -1.6, "DD-PBE0": -2.29, "HISS": -2.42, "HSE06, relaxed": -1.68}, "formation_energy_eV": {"r²SCAN": 4.17, "HSE06": 3.92, "DD-PBE0": 3.63, "HISS": 3.69, "HSE06, relaxed": 3.87}, "of_which_the_images'_correction_in_r²SCAN_eV": 0.11, "to_add_for_a_free_energy_eV": {"against": "1 bar of N₂ and 0.2 bar of O₂", "100 °C": -0.05}}], "between_the_charges'_forms_in_r²SCAN_Å": {"+1 and 0": 1.6, "+1 and −1": 1.7, "0 and −1": 0.1}, "levels_from_the_conduction_edge_eV": {"(+1/−1)": {"r²SCAN": -0.84, "HSE06": -0.99, "DD-PBE0": -1.3, "HISS": -1.47, "HSE06, relaxed": -1.03}, "(+1/0)": {"r²SCAN": -0.99, "HSE06": -0.94, "DD-PBE0": -1.25, "HISS": -1.5, "HSE06, relaxed": -0.97}, "(0/−1)": {"r²SCAN": -0.69, "HSE06": -1.05, "DD-PBE0": -1.35, "HISS": -1.44, "HSE06, relaxed": -1.08}}, "those_levels_over_the_valence_edge_eV": {"(+1/−1)": {"r²SCAN": 0.19, "HSE06": 1.08, "DD-PBE0": 1.47, "HISS": 1.51, "HSE06, relaxed": 1.12}, "(+1/0)": {"r²SCAN": 0.04, "HSE06": 1.14, "DD-PBE0": 1.52, "HISS": 1.49, "HSE06, relaxed": 1.18}, "(0/−1)": {"r²SCAN": 0.34, "HSE06": 1.03, "DD-PBE0": 1.41, "HISS": 1.54, "HSE06, relaxed": 1.07}}, "correlation_energy_U,_the_second_electron's_level_less_the_first's_eV": {"r²SCAN": 0.3, "HSE06": -0.11, "DD-PBE0": -0.1, "HISS": 0.05, "HSE06, relaxed": -0.11}, "stablest_of_these_charges_at_the_conduction_edge,_before_any_hop": {"r²SCAN": "−1", "HSE06": "−1", "DD-PBE0": "−1", "HISS": "−1", "HSE06, relaxed": "−1"}, "those_methods_agree_on_it": true, "formation_energy_of_this_site's_bare_vacancy,_before_any_settling_elsewhere,_by_charge_eV": {"+2": {"r²SCAN": 3.92, "HSE06": 4.04, "DD-PBE0": 4.66, "HISS": 5.2, "HSE06, relaxed": 4.09}, "0": {"r²SCAN": 4.02, "HSE06": 3.74, "DD-PBE0": 3.76, "HISS": 4.21, "HSE06, relaxed": 3.73}}, "energy_of_filling_it_from_½N₂,_with_electrons_at_the_conduction_edge_eV": {"from charge 0 to −1": {"r²SCAN": 0.16, "HSE06": 0.18, "DD-PBE0": -0.13, "HISS": -0.51, "HSE06, relaxed": 0.14}, "from charge +2 to −1": {"r²SCAN": 0.25, "HSE06": -0.12, "DD-PBE0": -1.03, "HISS": -1.51, "HSE06, relaxed": -0.22}}, "note_on_the_runs": "A run of rough relaxations has up to four, with the time of all and the steps of the longest.", "run_times": ["rough r²SCAN relaxations of a search, in our DFT code, 32 runs (177 atoms): 88 to 3,943 s each on 4 vCPUs (AMD EPYC, Intel Xeon).", "relaxations with a learned potential, and not DFT, 2 runs (177 atoms): 6 to 8 s each on one shared H100.", "r²SCAN relaxation and single point, in our DFT code, 3 runs (177 atoms): 199 to 322 s each on 8 vCPUs (AMD EPYC).", "single points in HSE06, DD-PBE0, HISS, with the search for lower states, in our DFT code, 3 runs (177 atoms): 57 to 122 s each on one H100.", "HSE06 relaxation and single point, in our DFT code, 3 runs (177 atoms): 29 to 55 s each on one H100.", "r²SCAN force constants by finite differences, in our DFT code, 3 runs (177 atoms): 236 to 437 s each on 8 vCPUs (AMD EPYC).", "the molecule N₂ in each method, with its modes, in our DFT code (2 atoms): 176 s on 8 vCPUs (AMD EPYC 9755).", "the molecule O₂ in each method, in our DFT code (2 atoms): 82 s on one H200.", "rough r²SCAN relaxations of a search, in our DFT code (177 atoms): 66 s on 8 vCPUs (AMD EPYC).", "r²SCAN relaxation and single point, in our DFT code (177 atoms): 14 s on one H200.", "single points in HSE06, DD-PBE0, HISS, with the search for lower states, in our DFT code (177 atoms): 46 s on one H200.", "HSE06 relaxation and single point, in our DFT code (177 atoms): 21 s on one H200.", "single points in r²SCAN, HSE06, DD-PBE0, HISS, with the search for lower states, in our DFT code (177 atoms): 138 s on one H200.", "single points in HSE06, with the search for lower states, in our DFT code (177 atoms): 45 s on one H200."]}